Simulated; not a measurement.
{"formula": "KGaSnSe4", "space_group": "I222", "property": "the gap in a hybrid that is tuned to an exact condition in this crystal", "method": {"name": "an optimally tuned hybrid, starting from the crystal as relaxed in r²SCAN+rVV10", "program": "Our DFT code; Quantum ESPRESSO 7.5 and the patched development version 8.0dev_s227 for the tuning; Wannier90 4.0.3", "run_in": "an optimally tuned hybrid with spin–orbit coupling", "in_general": "It is a PBE-based variant of Wing et al.'s hybrid (arXiv:2012.03278). Exact exchange has a share 1/ε∞ at long range. At short range it is tuned until removing an electron from a valence Wannier function costs its level's depth. Elements beyond Ni bring spin–orbit coupling. On 16 simple solids' measured cells, ours missed measured gaps by 0.13 eV on average, 0.4 at worst, allowing for omitted zero-point motion. Quantum ESPRESSO gives the energies, Wannier90 the function, pydefect the images' term and our DFT code the bands. Our own scripts find the share and the function's level and spread, and take spin–orbit coupling and off-mesh edges from a simpler hybrid.", "caveats": ["With r²SCAN's permittivity in place of a hybrid's, this version's gaps lay 0.1 eV under the published method's on average in 16 solids, and 0.3 eV under at most.", "The real crystal is tetragonal, of the TlSe type, with Ga and Sn mixed on one site and half its K sites empty. This is an ordered model of it, in I222."]}, "notes": ["The crystal as relaxed in r²SCAN+rVV10 was calculated, with no atom moved, in a hybrid based on PBE whose share of exact exchange changes smoothly with the distance between electrons, from one value to another, and is half-way at 1.3 Å. That distance, set by a range parameter of 0.2 per bohr, is held fixed. Quantum ESPRESSO and Wannier90 tuned the share, and our DFT code gave the bands.", "The share at short range was tuned on a Wannier function of the topmost isolated valence bands (10 per formula unit), the one whose mean level was highest in a first trial. Its centre is at Se, and its spread is 2.19 Å²."], "structure": {"cell": {"a": 6.434, "b": 8.118, "c": 8.126}, "sites": [["K", "2a", 0, 0, 0], ["Ga", "2c", 0, 0, 0.5], ["Sn", "2d", 0, 0.5, 0], ["Se", "8k", 0.2368, 0.1676, 0.662]], "relaxed_in": "r²SCAN+rVV10", "starting_structure": "a guess, made by ordering the partly filled sites of an entry of the Crystallography Open Database"}, "values": {"band_gap_by_the_optimally_tuned_hybrid_in_eV": 3.22, "excess_of_the_least_direct_gap_over_the_band_gap_by_the_optimally_tuned_hybrid_in_eV": 0.1, "tuned_share_of_exact_exchange_at_short_range_in_%": 32.9, "spread_of_the_Wannier_function_that_it's_tuned_on_in_Å²": 2.19}, "notes_on_the_results": {"notes": ["At long range the share is 19.6%, the inverse of the electronic permittivity, which by perturbation theory in r²SCAN is 5.11, the mean of the principal values 4.42, 4.42 and 6.49.", "In exact theory, taking an electron out of the highest filled level costs just that level's depth. A solid's bands are too spread out to show whether a hybrid obeys this, so it is asked of the function. In a cell of 28 atoms, with 0.44 eV added for the hole's periodic images, taking the electron out cost 0.09 eV more than the depth at a share of 28%, and 0.02 eV more than the depth at a share of 32%. A straight line through those gives the tuned share, 32.9%. An error of a tenth in the images' term would move that by 2.2 points.", "Band gap in the tuned hybrid, with spin–orbit coupling: 3.22 eV, indirect, from Γ to the zone-boundary point k = (0, 0, 1). The least direct gap is 3.31 eV, at the zone-boundary point k = (0, 0, 1). Without the coupling the band gap is 3.27 eV. Here k is in the reciprocal axes of the conventional cell."]}, "run_times": {"this_calculation": ["Our DFT code, r²SCAN DFPT permittivity and Born charges with their ground state (7 atoms, 96 k-points, further k-points of its own for the field's response): 45 s on 16 vCPUs (Intel Xeon).", "pydefect, image-charge correction: 2 s on 4 vCPUs (AMD EPYC).", "Our DFT code, PBE-based global hybrid single point with band energies (7 atoms, 45 k-points, bands at 8 k-points): 4.2 min on 16 vCPUs (Intel Xeon).", "Our DFT code, range-separated hybrid single point (7 atoms, 45 k-points): 1.7 min on 16 vCPUs (Intel Xeon).", "Our DFT code, r²SCAN+SOC single point with band energies (7 atoms, 3×3×3 k-mesh, with a search for the band edges over many further k-points): 9 s on 16 vCPUs (Intel Xeon).", "Our DFT code, PBE-based global hybrid+SOC single point with band energies (7 atoms, 45 k-points, bands at 2 k-points): 13 min on 16 vCPUs (Intel Xeon)."]}}